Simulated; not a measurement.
{"material": "amorphous SiO₂/largely crystalline HfO₂ with an oxide layer of 50% Yb and 50% Zr, at 3.6×10¹⁴ cations/cm²", "family": "thinner and thicker dipole layers between amorphous silica and largely crystalline hafnia", "design": {"dopant": "Zr", "codopant": "Yb", "share": 50, "cations": 4}, "added_cations_1e14_per_cm2": {"Yb": 1.81, "Zr": 1.81}, "method": "Learned potentials made this structure. NEP89 quenched the two films, and PET-MAD relaxed them, and then, with every mass set to 25 u, melted the middle of the stack at 5000 K, held it at 3200 K for 4.5 ps, cooled it to 1400 K in 9 ps and then to 100 K, and relaxed it. r²SCAN in VASP at 420 eV (PAW, Γ point, dipole correction) then relaxed it for up to 12 steps, towards 0.12 eV/Å. Atoms tagged 0 stayed where the potentials put them, and those tagged 2 moved as one body. A threshold shift is the vacuum step of a blank, which is the same stack with a layer of HfO₂, less this stack's. The learned potential is poor for open 4f shells, so it melted Lu in place of Yb, and only the DFT relaxation tells the two apart. There Yb is trivalent, with its 4f electrons held in the core, so their levels are left out of the gap. Our DFT code has no PAW file of Eu, Gd or Yb with 4f in the core, so VASP calculated these cells. The undoped ones are our DFT code's. The blank's layer has as many cations as this one. What HSE06 adds to the blank is taken from a blank with eight. No cell was tested for whether bonds still join the silica to the hafnia.", "check_against_measurements": "At this dose the method failed its check. With La, Al and Y, mean shifts from the blank were 0.165 V off, where predicting no shift gives 0.166, though the three came out in the measured order. From the stack with no layer, which wasn't the check's zero, they were 0.05 V off. The measured values were interpolated or scaled from other doses, and the other elements and quantities are unchecked at this one. No measured shift was compared for Yb. No measured shift was compared for Zr.", "limits": "There is no silicon channel, gate metal or fixed charge, and the layer was put at the interface by hand. The potentials have no explicit long-range electrostatics. PET-MAD's energies favour large dipoles more than r²SCAN's do, so it probably exaggerates differences between layers. The slab's free faces can set its gap. The melt's height is fixed by an assumed volume for each oxide, which the added thickness mostly repeats.", "note": "This is one small glass. Its step scatters from glass to glass by 0.6 to 1.2 V, depending on the layer, so only the mean of many is a prediction. A state's shares are of its weight inside VASP's PAW spheres, and another division would give other shares.", "zero_of_the_shifts": "The blank only adds HfO₂ to HfO₂, which should shift nothing, yet its vacuum step lies 0.21 ± 0.05 V from that of the stack with no layer, for an unknown cause. So the zero of these shifts is unsure by about that much, and those from the blank were mostly more negative than the measured ones. This layer's mean shift is negative from the blank and positive from the stack with no layer, so the calculation doesn't show which way it moves a threshold.", "threshold_shift_of_all_cells_V": {"mean": -0.121, "standard_error": 0.069, "cells": 128, "mean_from_the_stack_with_no_layer": 0.092}, "r2SCAN": {"vacuum_step_hafnia_less_silica_eV": -2.093, "slab_gap_eV": 3.324, "highest_filled_state_shares": {"O": 0.9, "Si": 0.04, "Hf": 0.03, "Zr": 0.01, "Yb": 0.01}, "lowest_empty_state_shares": {"O": 0.83, "Si": 0.0, "Hf": 0.16, "Zr": 0.0, "Yb": 0.01}, "threshold_shift_V": 0.478, "largest_force_left_eV_per_angstrom": 0.705, "dopants": {"Yb": {"effective_coordination_number": 5.45, "oxygen_bond_angstrom": 2.21, "share_of_its_oxygens_on_Si": 0.0, "share_of_its_oxygens_on_Hf": 0.92}, "Zr": {"effective_coordination_number": 4.84, "oxygen_bond_angstrom": 2.073, "share_of_its_oxygens_on_Si": 0.3, "share_of_its_oxygens_on_Hf": 0.6}}, "Si_O_Si_bridges": 43, "oxygens_on_one_Si": 8, "O_O_bonds": 1}, "structure_from_the_learned_potentials": {"cell_angstrom": [10.5, 10.5, 28.0], "elements": "O O Si O O O O Si O O O Si O O O Si O Si Si O O O O O O O Si O Si Si O O O Si O O Si O Si O Si O O O O Si O O Si O Si O O O O Si O O Si O O Si Si O O Si Si O Si Si O O O O Hf O O O O O O O O O Hf Hf O Hf Hf O O Hf O Hf O O O Hf O Hf Hf O O O O O O Hf Hf O O O Hf Hf O O Hf O Hf O O Hf O O O Hf O O O O Hf Hf O Hf O O O Hf O O O O Hf Hf Zr O O Zr O O O Yb O O Yb", "tags": "10001001100001100100101100100110101011111001100111110011100001001111001122121112221222121112211211212121222122111212121122221221111222112111212111111111111", "positions_angstrom": [[7.963, 7.633, 10.549], [10.329, 9.98, 5.606], [3.38, 1.358, 6.309], [6.757, 5.049, 8.503], [0.593, 9.387, 10.191], [6.169, 8.656, 5.806], [4.841, 9.188, 7.988], [3.791, 8.606, 11.77], [5.289, 2.839, 12.309], [3.032, 5.545, 5.381], [8.821, 7.913, 5.682], [7.364, 7.682, 6.35], [7.902, 3.769, 6.534], [3.374, 4.454, 11.621], [3.374, 1.993, 10.675], [0.332, 0.782, 6.425], [10.494, 8.426, 7.714], [4.251, 2.03, 9.296], [10.331, 9.633, 8.804], [9.469, 2.91, 8.53], [10.084, 3.241, 11.186], [4.723, 3.605, 9.13], [5.798, 5.26, 10.936], [5.442, 0.9, 9.418], [10.488, 4.592, 6.826], [1.016, 7.548, 5.415], [9.918, 3.961, 9.772], [3.54, 8.05, 6.044], [9.413, 3.357, 6.97], [4.544, 5.55, 11.956], [4.864, 5.424, 13.506], [0.295, 0.471, 8.028], [10.415, 9.151, 12.919], [10.304, 8.426, 6.084], [4.143, 7.056, 11.602], [1.853, 0.997, 5.989], [0.629, 8.556, 11.607], [5.254, 0.992, 14.404], [3.668, 2.902, 12.025], [6.609, 0.616, 12.176], [5.851, 10.324, 13.462], [9.912, 2.078, 6.102], [6.963, 6.157, 6.046], [6.979, 2.95, 10.402], [0.857, 4.574, 9.286], [3.625, 4.202, 6.147], [1.872, 6.428, 7.547], [2.2, 8.626, 12.018], [7.546, 8.659, 9.36], [4.192, 9.339, 10.39], [6.115, 4.218, 9.76], [6.83, 9.301, 14.258], [3.558, 1.579, 7.916], [3.666, 2.724, 5.458], [2.955, 2.446, 13.384], [5.399, 9.76, 9.407], [4.617, 9.384, 12.916], [4.324, 0.111, 5.842], [2.386, 6.914, 6.063], [5.187, 4.408, 6.515], [7.48, 7.823, 7.949], [8.925, 6.462, 11.176], [4.714, 9.126, 6.387], [2.556, 3.998, 7.371], [10.439, 7.1, 11.321], [9.654, 2.824, 12.697], [6.723, 2.235, 11.891], [9.959, 3.884, 13.934], [6.7, 4.818, 6.892], [1.29, 4.928, 7.782], [8.984, 5.263, 10.047], [8.738, 9.756, 9.158], [6.405, 5.825, 22.555], [1.155, 8.579, 20.794], [0.903, 5.831, 18.429], [1.147, 5.852, 20.603], [2.59, 6.652, 14.89], [6.312, 4.38, 19.003], [3.488, 2.004, 18.74], [4.659, 8.581, 20.782], [4.658, 0.606, 20.597], [6.406, 0.575, 22.55], [8.386, 5.875, 12.572], [2.903, 5.827, 22.548], [9.908, 9.699, 21.092], [8.154, 1.862, 22.187], [1.828, 7.554, 17.436], [8.154, 7.111, 22.184], [2.325, 9.583, 16.909], [1.247, 0.38, 17.873], [8.475, 3.962, 16.146], [4.655, 1.864, 22.181], [4.654, 3.33, 20.792], [5.032, 0.643, 18.372], [5.778, 2.343, 17.685], [9.905, 8.264, 22.619], [6.506, 6.065, 15.235], [9.542, 0.254, 17.328], [6.403, 8.266, 22.606], [4.895, 7.722, 18.212], [4.655, 7.116, 22.176], [8.942, 6.881, 15.175], [6.403, 3.016, 22.616], [8.317, 9.08, 16.856], [1.151, 3.327, 20.791], [9.902, 5.822, 22.555], [8.161, 8.576, 20.794], [0.472, 0.056, 14.236], [9.9, 4.446, 21.084], [9.902, 3.014, 22.612], [0.619, 5.099, 16.542], [10.055, 2.327, 17.799], [8.168, 5.246, 14.493], [2.902, 4.447, 21.084], [9.691, 9.626, 19.034], [2.908, 8.266, 22.605], [7.056, 7.973, 15.731], [9.908, 0.574, 22.563], [10.406, 3.24, 15.935], [6.8, 7.178, 17.805], [2.903, 3.015, 22.611], [2.908, 9.698, 21.08], [8.161, 0.6, 20.606], [4.656, 5.851, 20.599], [7.874, 1.059, 17.827], [1.153, 1.862, 22.183], [2.91, 0.574, 22.548], [2.305, 0.234, 14.957], [3.522, 9.324, 18.659], [6.23, 9.465, 18.963], [4.532, 3.897, 18.114], [6.405, 4.447, 21.086], [8.152, 3.323, 20.792], [1.152, 7.113, 22.183], [9.902, 1.222, 15.48], [10.452, 1.477, 12.931], [8.152, 5.85, 20.602], [1.535, 2.332, 18.504], [2.553, 4.353, 18.903], [1.826, 2.651, 16.522], [1.151, 0.604, 20.602], [9.805, 6.964, 18.236], [6.412, 9.699, 21.081], [8.356, 8.114, 18.653], [4.276, 5.881, 15.394], [0.439, 9.232, 15.875], [4.231, 3.82, 16.02], [3.651, 1.856, 15.218], [10.07, 4.44, 19.054], [4.026, 0.357, 16.703], [7.992, 2.771, 12.783], [0.656, 7.087, 15.625], [4.947, 8.093, 16.266], [4.336, 5.903, 17.588], [7.922, 3.137, 18.137]]}, "structure_after_r2SCAN": {"cell_angstrom": [10.5, 10.5, 28.0], "elements": "O O Si O O O O Si O O O Si O O O Si O Si Si O O O O O O O Si O Si Si O O O Si O O Si O Si O Si O O O O Si O O Si O Si O O O O Si O O Si O O Si Si O O Si Si O Si Si O O O O Hf O O O O O O O O O Hf Hf O Hf Hf O O Hf O Hf O O O Hf O Hf Hf O O O O O O Hf Hf O O O Hf Hf O O Hf O Hf O O Hf O O O Hf O O O O Hf Hf O Hf O O O Hf O O O O Hf Hf Zr O O Zr O O O Yb O O Yb", "tags": "10001001100001100100101100100110101011111001100111110011100001001111001122121112221222121112211211212121222122111212121122221221111222112111212111111111111", "positions_angstrom": [[7.959, 7.669, 10.557], [10.329, 9.98, 5.606], [3.38, 1.358, 6.309], [6.757, 5.049, 8.503], [0.609, 9.378, 10.193], [6.169, 8.656, 5.806], [4.841, 9.188, 7.988], [3.862, 8.613, 11.81], [5.241, 2.8, 12.163], [3.032, 5.545, 5.381], [8.821, 7.913, 5.682], [7.364, 7.682, 6.35], [7.902, 3.769, 6.534], [3.346, 4.503, 11.594], [3.282, 2.011, 10.607], [0.332, 0.782, 6.425], [10.494, 8.426, 7.714], [4.24, 2.035, 9.275], [10.331, 9.633, 8.804], [9.469, 2.91, 8.53], [10.028, 3.334, 11.149], [4.723, 3.605, 9.13], [5.8, 5.259, 10.929], [5.428, 0.909, 9.456], [10.488, 4.592, 6.826], [1.016, 7.548, 5.415], [9.915, 3.999, 9.708], [3.54, 8.05, 6.044], [9.413, 3.357, 6.97], [4.576, 5.515, 11.975], [4.923, 5.194, 13.504], [0.295, 0.471, 8.028], [10.535, 9.079, 12.954], [10.304, 8.426, 6.084], [4.268, 7.074, 11.815], [1.853, 0.997, 5.989], [0.684, 8.519, 11.57], [5.408, 1.15, 14.277], [3.618, 2.929, 11.919], [6.649, 0.619, 12.058], [5.913, 10.403, 13.368], [9.912, 2.078, 6.102], [6.963, 6.157, 6.046], [7.019, 2.983, 10.356], [0.88, 4.575, 9.291], [3.625, 4.202, 6.147], [1.872, 6.428, 7.547], [2.256, 8.623, 11.991], [7.55, 8.682, 9.338], [4.276, 9.277, 10.417], [6.113, 4.227, 9.736], [6.915, 9.417, 14.179], [3.558, 1.579, 7.916], [3.666, 2.724, 5.458], [2.897, 2.446, 13.28], [5.419, 9.765, 9.388], [4.624, 9.487, 12.948], [4.324, 0.111, 5.842], [2.386, 6.914, 6.063], [5.187, 4.408, 6.515], [7.48, 7.823, 7.949], [8.942, 6.482, 11.078], [4.714, 9.126, 6.387], [2.556, 3.998, 7.371], [10.469, 7.081, 11.299], [9.608, 2.811, 12.594], [6.715, 2.246, 11.803], [9.997, 3.86, 13.827], [6.7, 4.818, 6.892], [1.29, 4.928, 7.782], [9.0, 5.33, 9.922], [8.751, 9.774, 9.184], [6.62, 6.001, 22.245], [1.37, 8.755, 20.484], [1.178, 5.935, 18.054], [1.362, 6.027, 20.293], [2.823, 6.86, 14.628], [6.505, 4.62, 18.723], [3.613, 2.139, 18.5], [4.874, 8.757, 20.473], [4.872, 0.782, 20.288], [6.62, 0.751, 22.24], [8.416, 5.848, 12.47], [3.118, 6.002, 22.239], [10.123, 9.875, 20.782], [8.368, 2.038, 21.878], [1.988, 7.61, 17.124], [8.369, 7.287, 21.875], [2.636, 9.594, 16.617], [1.521, 0.428, 17.578], [8.626, 4.131, 16.06], [4.87, 2.04, 21.871], [4.869, 3.506, 20.482], [5.142, 0.705, 18.191], [6.144, 2.325, 17.763], [10.12, 8.44, 22.31], [6.581, 6.232, 15.038], [10.059, 0.052, 16.968], [6.618, 8.442, 22.297], [5.079, 7.779, 18.104], [4.87, 7.292, 21.866], [9.024, 6.978, 14.999], [6.618, 3.192, 22.306], [8.545, 9.176, 16.652], [1.366, 3.503, 20.482], [10.117, 5.998, 22.245], [8.376, 8.752, 20.484], [0.721, 0.168, 13.953], [10.115, 4.622, 20.775], [10.116, 3.19, 22.302], [0.77, 5.27, 16.176], [9.992, 2.214, 17.674], [8.23, 5.337, 14.36], [3.116, 4.623, 20.775], [9.935, 9.696, 18.747], [3.123, 8.441, 22.296], [7.193, 8.079, 15.585], [10.123, 0.749, 22.254], [10.502, 3.376, 15.737], [6.981, 7.32, 17.63], [3.117, 3.191, 22.302], [3.123, 9.874, 20.771], [8.375, 0.776, 20.297], [4.871, 6.027, 20.289], [8.656, 1.476, 17.51], [1.368, 2.038, 21.874], [3.124, 0.75, 22.239], [2.533, 0.244, 14.747], [3.689, 9.41, 18.436], [6.438, 9.669, 18.675], [4.732, 3.963, 17.951], [6.62, 4.623, 20.776], [8.366, 3.498, 20.482], [1.367, 7.289, 21.874], [10.263, 1.317, 15.299], [10.407, 1.437, 12.711], [8.367, 6.026, 20.293], [1.692, 2.37, 18.408], [2.766, 4.493, 18.65], [1.82, 2.813, 16.456], [1.365, 0.78, 20.293], [10.015, 6.985, 18.107], [6.626, 9.875, 20.771], [8.585, 8.169, 18.452], [4.424, 5.988, 15.262], [0.64, 9.339, 15.661], [4.404, 3.815, 15.96], [3.789, 1.953, 15.045], [10.357, 4.392, 18.671], [4.188, 0.493, 16.5], [7.96, 2.768, 12.763], [0.82, 7.211, 15.179], [5.038, 8.202, 16.167], [4.514, 5.978, 17.428], [8.126, 3.487, 18.048]]}, "run_times": ["melt and quench of 2 cells with the learned potential PET-MAD, 64 runs (155 atoms): 2,494 to 3,785 s each on 4 vCPUs (AMD EPYC, Intel Xeon).", "r²SCAN relaxation in VASP, 128 runs (155 atoms): 905 to 5,719 s each on 16 vCPUs (AMD EPYC, Intel Xeon).", "HSE06 single point in VASP, 4 runs (155 atoms): 1,157 to 1,692 s each on 16 vCPUs (AMD EPYC, Intel Xeon)."]}